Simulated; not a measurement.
{"formula": "ScTiZn2", "space_group": "Fm-3m", "property": "relaxed structure and formation energy", "method": {"name": "r²SCAN", "program": "dft", "known_error": "On alloys and other crystals with few anions or none in our tests, it missed measured formation enthalpies by 0.05 eV per atom and volumes by 1.5% on average. Its competing phases and elements may have used any of our builds. Put on one zero, their energies agreed within 0.13 meV per atom in nine of ten, but about one magnetic run in fifty ended in another state."}, "notes": ["A learned potential took the relaxation's first steps, and DFT finished it. No distortion of lower symmetry was looked for, except any that an order of spins or orbitals brings, so the crystal may be unstable against one.", "The hull is built from a list of measured and predicted phases of these elements, in the same method. Most of those were relaxed by a learned potential and then loosely by DFT, which in a few left the potential's cell as it was.", "In our tests the cohesive energies of 22 transition metals missed by 0.4 eV per atom on average, and a compound carries its elements' errors in proportion.", "The states at the Fermi level are averaged over about 0.1 eV.", "The formation energy is relative to hcp Sc (ferromagnetic in r²SCAN, unlike the real metal; the moments lower that metal by about 40 meV per Sc atom), ω-Ti (lower in r²SCAN than its usual form) and hcp Zn.", "Our list of phases has no other structure of this formula, so none was compared.", "r²SCAN can give a metal moments that are too large, or that the real one lacks, and can choose the wrong order."], "caution": "Some of these results are doubtful; see the notes after them.", "values": {"formation_energy_eV_per_atom": -0.296, "energy_above_hull_meV_per_atom": 39, "cohesive_energy_eV_per_atom": 3.21, "band_gap_eV": 0.0, "states_at_fermi_level_per_eV_per_atom": 0.46, "unenhanced_sommerfeld_coefficient_mJ_per_K2_per_mol_of_atoms": 1.09, "density_g_per_cm3": 5.46, "volume_Å3_per_atom": 16.99, "magnetic_order": "antiferromagnetic", "kind_of_order_is_decided_in_this_method": true, "net_moment_μB_per_formula_unit": 0.0, "dimensions_of_bonding": 3, "is_polar": false, "nearest_neighbours_Å": {"Sc–Zn": 2.81, "Ti–Zn": 2.81}, "neighbours": {"Sc": "8 Zn at 2.81 Å and 6 Ti at 3.24 Å", "Ti": "8 Zn at 2.81 Å and 6 Sc at 3.24 Å", "Zn": "4 Sc at 2.81 Å, 4 Ti at 2.81 Å and 6 Zn at 3.24 Å"}, "lowest_mixture_of_other_formulas": [{"formula": "ScZn", "space_group": "Pm-3m", "share_of_atoms": 0.5, "formation_energy_eV_per_atom": -0.407, "structure_is_from": "the Materials Project"}, {"formula": "TiZn", "space_group": "P4/mmm", "share_of_atoms": 0.5, "formation_energy_eV_per_atom": -0.263, "structure_is_by_analogy": true}], "energy_above_that_mixture_meV_per_atom": 39}, "structure": {"cell": {"a": 6.478}, "sites": [["Sc", "4a", 0, 0, 0], ["Ti", "4b", 0.5, 0.5, 0.5], ["Zn", "8c", 0.25, 0.25, 0.25]], "relaxed_in": "r²SCAN", "before_relaxation": {"source": "a calculated one from the Open Quantum Materials Database", "space_group": "Fm-3m", "cell": {"a": 6.493}, "sites": [["Sc", "4a", 0, 0, 0], ["Ti", "4b", 0.5, 0.5, 0.5], ["Zn", "8c", 0.25, 0.25, 0.25]]}}, "notes_on_the_results": {"notes": ["In its magnetic order, a distortion strains the crystal by up to 1.2%, which is averaged out in the structure that is given."]}, "run_times": {"relaxation_and_ground_state": ["The learned potential PET-MAD, first guess at the structure, which DFT may not use (4 atoms): 11 s on 4 vCPUs (AMD EPYC).", "r²SCAN single point, 8 runs: from 4 s (4 atoms, 8×8×8 k-mesh, light settings) to 23 s (16 atoms, 128 k-points, spin-polarised, light settings) on 4 vCPUs (Intel Xeon), summing to 98 s.", "r²SCAN relaxation (4 atoms, 8×8×8 k-mesh, spin-polarised, 4 steps): 11 s on 4 vCPUs (Intel Xeon).", "r²SCAN relaxation, 2 runs (spin-polarised, 4 steps): 13 s (4 atoms, 15×15×15 k-mesh) and 15 s (8 atoms, 640 k-points) on 16 vCPUs.", "r²SCAN single point with band energies (8 atoms, 640 k-points, bands at 157 k-points, spin-polarised): 8 s on 16 vCPUs (AMD EPYC).", "Together these used 18 vCPU-minutes."]}}